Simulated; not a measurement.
{"formula": "Mg2HfTiRh4", "space_group": "P4/mmm", "property": "orbital make-up of the electronic states", "method": {"name": "r²SCAN, with Löwdin's projections of the states", "program": "our DFT code", "known_error": "In our tests on 61 crystals, our DFT code and VASP agreed within 0.05 eV on a centre and 1 point on a share nine times in ten, but another choice of orbitals often changes a share by 10 to 60% of itself, and typically moves a centre by 0.1 eV, or by 0.3 for an early metal's d and 0.7 for a metal's p."}, "notes": ["Our DFT code projects the states on free atoms' orbitals, made orthogonal by Löwdin's method, and our own script averages over energy, so counts and shares are approximate.", "A shell's centre is the mean energy of the middle 80% of its filled states, over all its element's atoms, and its marks are the means around their 10% and 90% points. Its count includes its share of the bonds, so a formally empty shell has one too.", "Energies are from the Fermi level, and states are counted down to −12 eV, or −17 for Hf 5d and Ti 3d. A shell may have gaps between its marks, so its centre is a mean and needn't be a level. Weight in a distant band can pull a mark far out, and the centre too.", "Densities of states are of both spins, and are converged to about 5%, except beside narrow peaks and in dips. Those at the Fermi level are averaged over about 0.1 eV, so beside a steep edge they take in its tail.", "The rest of the states lies in shells that aren't named, such as most elements' outer s, or in no orbital, as between the atoms. Most metals' empty p shells aren't projected on, so their neighbours' counts and shares take in part of that weight.", "These states are calculated without spin–orbit coupling, which would split Hf 5d."], "values": {"filled_shells": {"Hf 5d": {"electrons_per_atom": 3.0, "centre_eV": -3.23, "lower_mark_eV": -5.0, "upper_mark_eV": -0.9}, "Ti 3d": {"electrons_per_atom": 2.7, "centre_eV": -2.71, "lower_mark_eV": -4.6, "upper_mark_eV": -0.6}, "Rh 4d": {"electrons_per_atom": 8.5, "centre_eV": -3.06, "lower_mark_eV": -4.5, "upper_mark_eV": -1.7}}, "states_at_the_fermi_level_per_eV_per_atom": 0.18, "mean_states_per_eV_per_atom_in_ranges_from_the_fermi_level": {"−1.5 to 0 eV": 0.38, "−0.3 to 0 eV": 0.14, "0 to 0.3 eV": 0.29, "0 to 1.5 eV": 0.73}, "shares_at_the_fermi_level_percent": {"Rh 4d": 32, "Ti 3d": 27, "Hf 5d": 15, "the rest": 27}, "states_at_the_fermi_level_per_eV_per_atom_of_its_element": {"Hf 5d": 0.21, "Ti 3d": 0.38, "Rh 4d": 0.11}}, "structure": {"cell": {"a": 4.407, "c": 6.246}, "sites": [["Mg", "1a", 0, 0, 0], ["Mg", "1d", 0.5, 0.5, 0.5], ["Hf", "1b", 0, 0, 0.5], ["Ti", "1c", 0.5, 0.5, 0], ["Rh", "4i", 0, 0.5, 0.2424]], "relaxed_in": "r²SCAN", "starting_structure": "a calculated one from the Open Quantum Materials Database"}, "ground_state": {"method": "r²SCAN", "program": "our DFT code", "energy_above_hull_meV_per_atom": 11, "magnetic_order": "none"}, "notes_on_the_results": {"notes": ["Within 1.5 eV of the Fermi level the density of states, per eV and atom and averaged over about 0.1 eV, is highest (1.01) at the upper end of that range. Within 1.5 eV of the Fermi level it is lowest (0.13) at −0.10 eV."]}, "run_times": {"this_property": ["Our DFT code, r²SCAN single point with density of states (8 atoms, 384 k-points, 2,475-point k-mesh for the density of states): 16 s on 16 vCPUs (AMD EPYC)."]}}